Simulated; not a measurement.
{"formula": "Y7Rh2Se2", "space_group": "Imm2", "property": "electric field gradients and quadrupole couplings", "method": {"name": "r²SCAN", "program": "dft", "known_error": "In our tests on 74 crystals, 83 quadrupole couplings of various elements lay typically 10% from the measured ones, and within 25% four times in five, though small ones can be far off."}, "notes": ["The gradients are for atoms at rest. Vzz is the tensor's principal value of largest size. A site's number counts its element's sites in the structure's order."], "caution": "Some of these results are doubtful; see the notes after them.", "structure": {"cell": {"a": 3.895, "b": 15.289, "c": 9.289}, "sites": [["Y", "2a", 0, 0, 0], ["Y", "4d", 0, 0.1232, 0.404], ["Y", "4d", 0, 0.3169, 0.6152], ["Y", "4d", 0, 0.3612, 0.2512], ["Rh", "4d", 0, 0.2415, 0.9206], ["Se", "2a", 0, 0, 0.653], ["Se", "2b", 0, 0.5, 0.7516]], "relaxed_in": "r²SCAN", "starting_structure": "a calculated one, made by putting other elements into a structure from the Materials Project or the Crystallography Open Database and relaxing it with the learned potential PET-OMat"}, "values": {"sites": {"Y1": {"Vzz_1e21_V_per_m2": 6.29, "asymmetry": 0.47}, "Y2": {"Vzz_1e21_V_per_m2": 5.41, "asymmetry": 0.46}, "Y3": {"Vzz_1e21_V_per_m2": 4.0, "asymmetry": 0.05}, "Y4": {"Vzz_1e21_V_per_m2": -0.93, "asymmetry": 0.32}, "Rh": {"Vzz_1e21_V_per_m2": 10.9, "asymmetry": 0.86, "Vzz_axis": "along a"}, "Se1": {"Vzz_1e21_V_per_m2": -4.85, "asymmetry": 0.57}, "Se2": {"Vzz_1e21_V_per_m2": -0.65, "asymmetry": 0.97}}}, "ground_state": {"method": "r²SCAN", "program": "dft", "energy_above_hull_meV_per_atom": 14, "magnetic_order": "none"}, "notes_on_the_results": {"notes": ["By Löwdin's projections, Rh's d orbitals hold 8.42 electrons, and dxy + dx²−y² − (dxz + dyz)/2 − dz² is 0.00, with z along the axis of Vzz. These counts move charge from anions to cations, so they compare only between sites with like neighbours, and to about 0.03 electron. A positive imbalance makes Vzz more positive, but uneven p orbitals, which aren't counted, often outweigh it.", "At Y1, Y2, Y3, Y4, Se1 and Se2, a coarser mesh of k-points may change the gradient by up to a quarter, or by 0.04 × 10²¹ V/m² where it is small.", "Where the asymmetry is near 1, Vzz's sign and axis say little."]}, "run_times": {"this_property": ["r²SCAN single point with electric field gradients (11 atoms, 864 k-points): 28 s on 16 vCPUs (AMD EPYC).", "r²SCAN single point with electric field gradients (11 atoms, 320 k-points): 62 s on 4 vCPUs (AMD EPYC).", "r²SCAN single point (11 atoms, 320 k-points): 86 s on 4 vCPUs (AMD EPYC).", "Together these used 17 vCPU-minutes."]}}